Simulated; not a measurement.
{"formula": "LaZnSbO", "space_group": "P4/nmm", "property": "self-trapping of a carrier as a small polaron", "of": {"carrier": "electron"}, "method": {"name": "r²SCAN supercell at one k-point, searched from several distortions in PBEsol, with the carrier's self-interaction avoided by taking its energy from an orbital of the distorted, neutral cell and its forces from a run with a twentieth of it", "program": "VASP 6.6.1, with our DFT code for the permittivities", "known_error": "In 34 cases in oxides and halides, of which only three were free holes, it agreed with measurement on whether a carrier traps itself."}, "notes": ["A starting distortion around a single atom was calculated for La and Zn, and for no other element.", "The values leave out spin–orbit coupling.", "The remaining notes are on the crystal's structure and ground state.", "With spin–orbit coupling a gap in r²SCAN is usually too narrow, so it needn't be nearer the real one than the gap without."], "caution": "The crystal's structure or ground state is in some doubt; see the notes after the results.", "structure": {"origin_choice": 2, "cell": {"a": 4.228, "c": 9.602}, "sites": [["La", "2c", 0.25, 0.25, 0.3796], ["Zn", "2a", 0.75, 0.25, 0], ["Sb", "2c", 0.25, 0.25, 0.8226], ["O", "2b", 0.75, 0.25, 0.5]], "relaxed_in": "r²SCAN", "starting_structure": "a calculated one from the Materials Project"}, "values": {"trapping_energy_eV": 0.0}, "ground_state": {"method": "r²SCAN", "program": "our DFT code", "energy_above_hull_meV_per_atom": 0, "magnetic_order": "none"}, "notes_on_the_results": {"notes": ["The supercell has 48 atoms, and its images lie 9.5 Å apart. In that cell, at one mean-value k-point, away from Γ, VASP relaxed three starting distortions with PBEsol, in which none bound the electron, and then the likeliest of them with r²SCAN. In r²SCAN, at that k-point, the undistorted cell's lowest empty orbital is 64% on Zn, 18% on La and 16% on Sb, counting only what lies within spheres about the atoms, which would miss much of it if it is s-like.", "No self-trapped electron was found. From the likeliest starting structure it spread too far to count as localised in both functionals, even when the forces that it exerts on the atoms were artificially increased. So the trapping energy is given as 0. A large polaron, wider than the cell, isn't ruled out.", "The remaining notes are on the crystal's structure and ground state.", "In r²SCAN, a gap as narrow as this crystal's is often half the real one, or less."]}, "run_times": {"this_property": ["Our DFT code, r²SCAN single point (8 atoms, 64 k-points): 8 s on 4 vCPUs (Intel Xeon).", "Our DFT code, r²SCAN DFPT permittivity and Born charges with their ground state (8 atoms, 75 k-points): 5.6 min on 4 vCPUs (Intel Xeon).", "Our DFT code, r²SCAN DFPT Γ-point phonons with their ground state (8 atoms, 75 k-points): 6.2 min on 16 vCPUs (Intel Xeon).", "pydefect, finite-size charge corrections: 3 s on 4 vCPUs (AMD EPYC)."]}}